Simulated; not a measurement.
{"capacitor": "A film of polar (Pca2₁) HfO₂ (111), 6 cation planes thick, at the polar bulk's lattice, between Ru(0001) electrodes, with 1/2 H added for each outermost cation at the top face", "model": "It's a periodic stack at 0 K, which starts as one domain with abrupt, coherent interfaces, though the search may move their outermost anions. One slab of the electrode joins the film's top to the next image's bottom, which shorts the capacitor. The cell's area is 44.9 Å², each plane has 4 of the film's cations, and the electrodes are strained onto it. Unless a change is named, the film starts stoichiometric, with each face ending in a whole plane of O, one for each outermost cation. Its polar axis is at about 55° to its normal. Polarisation is counted from the cubic fluorite's, with every O kept between its two planes of cations.", "method": "Plane-wave PAW DFT in VASP 6.6.1 at 520 eV, with 4 irreducible k-points, Gaussian smearing of 0.15 eV and no spin. For each face the learned potential PET-MAD proposed structures, from a basin-hopping search of the registry and the outermost atoms' places, at one orientation of the electrode. Where it found several low ones, they were ranked by three DFT steps each, in a film of 4 cation planes whose middle was held as in the bulk. The whole stack's atoms and its third cell vector were then relaxed in r²SCAN+rVV10, with PET-MAD proposing the steps. Every other method is a single point on that structure. A barrier is the distance from the Fermi level to the film's band edge, extrapolated to its outermost cations along the straight line of the electrostatic potential at its middle's atoms, whose slope is the field. In a polar (001) fluorite that line is fitted with a tail from each face, which falls to 31% a plane, so its field is the one that the middle would have without the faces' distortions. r²SCAN+rVV10's edges are those of a crystal that repeats the film's middle, on a Γ-centred mesh and without spin–orbit coupling. Each other method's edges are those, moved by its difference from r²SCAN+rVV10 in the bulk. r²SCAN+rVV10, PBEsol, LDA and RPBE, whose gaps are too small, are each self-consistent in the whole stack, as is TASK, whose gap is wider. The values with HSE06's edges keep r²SCAN+rVV10's potential and Fermi level in the stack. The polarisation is the Berry phase of the crystal that repeats the middle, and the displacement field adds the electrons' response to the film's field, by PBEsol's optical permittivity. A layer's offset is null where it lacks a fifth or more of the bulk's anions. A contact is a pair within 1.2 times the sum of its covalent radii, and isn't a bond where anions lie between two metals.", "known_errors": "These ideal interfaces miss our marks against measured ones, which are rough, oxidised and full of defects. Our 52 barriers with HSE06's edges are a mean of 0.6 eV (28%) off, counting three that we couldn't calculate as wholly wrong, and their changes between electrodes 0.47 eV (94%), with 71% of signs right. In GaN the Fermi level always came out too near the valence band, by up to 1.2 eV. In our own tests, HSE06 in the whole stack differed from its edges alone by a mean of 0.15 eV, and by up to 0.7 (25%). An electrode twice as thick moved two stacks' barriers by up to 0.07 eV (3%), and Quantum ESPRESSO matched VASP's PBEsol barriers to a mean of 0.01 eV (under 1%). The barriers' changes on switching also miss our mark. Eight are a mean of 0.7 eV (130%) from measured ones, which is worse than guessing no change. SrRuO₃'s screening length on BaTiO₃ is 2.1 and 3.4 times two measured ones. An electrode twice as thick moved two stacks' changes by 0.05 eV (14 and 10%). The four built-in voltages that we checked against measurements were a mean of 1.3 V (about 190%) off, and two had the wrong sign. These energies have no measured values to be checked against. Faces of nearly the same energy can have very different barriers, and the search can miss a lower one. Between HfO₂, Hf₀.₅Zr₀.₅O₂ and ZrO₂ on one electrode, beyond the usual shift between those films, 30% of the barriers differed by over 0.25 eV (14% of their mean), and the worst by 2.5 eV, which can reverse the change on switching. So such a difference may come from the face that was found, and not from the film or electrode.", "numerical_checks": {"polarised_upwards": "The relaxation took 4 DFT points, and left a largest force of 0.024 eV/Å. A single point with spin ended with no moment over 0.05 µB. A finer k-mesh moves PBEsol's barriers by up to 0.000 eV (0.0% of its gap), and the voltage across the film from 0.100 to 0.100 V (by 0%).", "polarised_downwards": "The relaxation took 9 DFT points, and left a largest force of 0.025 eV/Å. A single point with spin ended with no moment over 0.05 µB. A finer k-mesh moves PBEsol's barriers by up to 0.006 eV (0.1% of its gap), and the voltage across the film from -0.082 to -0.082 V (by 0%)."}, "the_film's_bulk": {"lattice": "stress-free", "atoms_in_its_cell": 12, "that_cell's_r²SCAN+rVV10_edges_A": [5.221, 5.012, 5.035], "angles_deg": [90.0, 90.0, 90.0], "gaps_eV": {"r²SCAN+rVV10": 4.95, "PBEsol": 4.36, "LDA": 4.28, "RPBE": 4.54, "TASK": 5.82, "HSE06": 6.12}, "the_polar_phase's_r²SCAN+rVV10_polarisation_across_the_film_uC_per_cm2": 32.0, "its_PBEsol_optical_permittivity": 5.09}, "the_electrodes": {"crystal": "hcp Ru", "face": "Ru(0001)", "r²SCAN+rVV10_bulk_a_b_c_A": [2.699, 2.699, 4.255], "principal_strains_to_fit_the_film_percent": [2.1, -0.5], "atomic_planes": 6, "atoms_in_its_first_plane": {"Ru": 7}}, "on_switching": {"about": "Each polarity has its own lowest interfaces, so these include any change in their bonding or registry, which a real electrode may not follow. The effective screening length is ε₀ times the barrier's change over the displacement field's, and is negative where that bonding outweighs the imperfect screening.", "the_bottom_electrode": {"electron_barrier_with_the_polarisation_pointing_away_less_towards_it_eV": {"r²SCAN+rVV10": -0.23, "PBEsol": -0.19, "LDA": -0.21, "RPBE": -0.2, "TASK": -0.24, "the_methods_agree_in_sign": "yes", "PBEsol_on_a_finer_k-mesh": -0.2}, "r²SCAN+rVV10_effective_screening_length_A": -0.03}, "the_top_electrode": {"electron_barrier_with_the_polarisation_pointing_away_less_towards_it_eV": {"r²SCAN+rVV10": 0.05, "PBEsol": 0.01, "LDA": 0.03, "RPBE": 0.03, "TASK": 0.08, "the_methods_agree_in_sign": "too close to tell", "PBEsol_on_a_finer_k-mesh": 0.02}, "r²SCAN+rVV10_effective_screening_length_A": 0.006}, "built-in_voltage_as_the_top's_electron_barrier_less_the_bottom's_interpolated_to_no_displacement_field_V": {"r²SCAN+rVV10": 0.02, "PBEsol": 0.01, "LDA": 0.0, "RPBE": 0.03, "TASK": 0.05, "the_methods_agree_in_sign": "too close to tell"}, "mean_of_the_two_electron_barriers_upwards_less_downwards_eV": {"r²SCAN+rVV10": -0.14, "PBEsol": -0.1, "LDA": -0.12, "RPBE": -0.12, "TASK": -0.16, "the_methods_agree_in_sign": "yes"}, "energy_polarised_upwards_less_downwards_J_per_m2": {"r²SCAN+rVV10": -0.16, "PBEsol": -0.16, "LDA": -0.16, "RPBE": -0.14, "the_methods_agree_in_sign": "yes", "PBEsol_on_a_finer_k-mesh": -0.16}, "r²SCAN+rVV10_voltage_on_the_top_electrode_that_would_make_both_equally_stable_to_first_order_V": 0.24}, "what_the_change_does": {"about": "These are against the same capacitor with no change. The changed face was searched afresh, so they include any change in its reconstruction or registry, which can outweigh a small change's own effect. The H comes from H₂ at 0 K, with no zero-point energy or correction of the molecule's binding.", "without_the_change": "It stays polar, with 108% of the bulk's polarisation across its middle.", "polarised_upwards": {"outcome": "It stays polar, with 106% of the bulk's polarisation across its middle.", "shift_of_the_top's_electron_barrier_eV": {"r²SCAN+rVV10": -0.1, "PBEsol": -0.08, "LDA": -0.1, "RPBE": -0.08, "TASK": -0.09, "the_methods_agree_in_sign": "yes"}, "energy_of_the_change_eV_for_each_atom_added": {"r²SCAN+rVV10": -0.6, "PBEsol": -0.6, "LDA": -0.73, "RPBE": -0.34, "the_methods_agree_in_sign": "yes", "PBEsol_on_a_finer_k-mesh": -0.58}}, "polarised_downwards": {"outcome": "It stays polar, with 103% of the bulk's polarisation across its middle.", "shift_of_the_top's_electron_barrier_eV": {"r²SCAN+rVV10": 0.15, "PBEsol": 0.11, "LDA": 0.1, "RPBE": 0.14, "TASK": 0.21, "the_methods_agree_in_sign": "yes"}, "energy_of_the_change_eV_for_each_atom_added": {"r²SCAN+rVV10": -0.38, "PBEsol": -0.38, "LDA": -0.5, "RPBE": -0.14, "the_methods_agree_in_sign": "yes", "PBEsol_on_a_finer_k-mesh": -0.36}}}, "polarised_upwards": {"outcome": "It stays polar, with 106% of the bulk's polarisation across its middle.", "between_the_outermost_cation_planes_A": 14.68, "barriers_at_the_bottom_and_top_eV": {"HSE06's edges on r²SCAN+rVV10's line-up": {"for_electrons": [2.53, 2.64], "for_holes": [3.61, 3.49]}, "r²SCAN+rVV10": {"for_electrons": [2.11, 2.22], "for_holes": [2.86, 2.75]}, "PBEsol": {"for_electrons": [1.82, 1.92], "for_holes": [2.56, 2.46]}, "LDA": {"for_electrons": [1.74, 1.83], "for_holes": [2.56, 2.47]}, "RPBE": {"for_electrons": [1.95, 2.07], "for_holes": [2.61, 2.5]}, "TASK": {"for_electrons": [2.61, 2.74], "for_holes": [3.23, 3.1]}, "PBEsol_on_a_finer_k-mesh": {"for_electrons": [1.82, 1.92], "for_holes": [2.56, 2.46]}}, "upward_field_in_the_film_MV_per_cm": {"r²SCAN+rVV10": 0.8, "PBEsol": 0.7, "LDA": 0.7, "RPBE": 0.8, "TASK": 0.9}, "r²SCAN+rVV10_in_the_middle": {"upward_polarisation_of_its_structure_at_no_field_uC_per_cm2": 33.8, "upward_displacement_field_uC_per_cm2": 34.1, "strain_across_the_film_percent": 0.0}, "r²SCAN+rVV10_cation_planes_from_the_bottom": {"height_A": [0.0, 2.95, 5.89, 8.82, 11.76, 14.68], "cations'_offset_above_their_layer's_anions_A": [0.15, 0.18, 0.17, 0.18, 0.17, 0.21], "that_offset_in_the_bulk_A": [0.17, 0.17, 0.17, 0.17, 0.17, 0.17], "states_at_the_Fermi_level_per_eV_and_cation": [0.1, 0.0052, 0.00026, 0.00019, 0.0045, 0.081], "cations'_mean_Bader_charge_e": [2.57, 2.66, 2.66, 2.66, 2.66, 2.55]}, "r²SCAN+rVV10_interfaces": {"bottom": {"outermost_cations_to_the_electrode's_first_plane_A": 2.9, "that_plane's_buckling_A": 0.14, "outermost_non-metals'_heights_beyond_those_cations_A": {"O": [0.72, 0.77, 0.85, 0.98]}, "contacts_from_the_film_to_the_electrode": [{"pair": "O–Ru", "per_nm2": 11.1, "shortest_and_mean_A": [1.98, 2.2]}, {"pair": "Hf–Ru", "per_nm2": 33.4, "shortest_and_mean_A": [2.96, 3.44]}], "Bader_charge_of_the_electrode's_nearer_half_e_per_nm2": 1.28, "outermost_non-metals'_mean_Bader_charges_e": {"O": -1.24}, "search": "Of 192 structures relaxed on PET-MAD, no other was distinct and low enough to try in DFT."}, "top": {"outermost_cations_to_the_electrode's_first_plane_A": 2.91, "that_plane's_buckling_A": 0.13, "outermost_non-metals'_heights_beyond_those_cations_A": {"H": [1.31, 1.35], "O": [-0.34, 0.7, 0.8, 0.85]}, "contacts_from_the_film_to_the_electrode": [{"pair": "H–Ru", "per_nm2": 4.5, "shortest_and_mean_A": [1.66, 1.67]}, {"pair": "O–Ru", "per_nm2": 6.7, "shortest_and_mean_A": [2.07, 2.14]}, {"pair": "Hf–Ru", "per_nm2": 31.2, "shortest_and_mean_A": [3.02, 3.44]}], "Bader_charge_of_the_electrode's_nearer_half_e_per_nm2": 0.66, "outermost_non-metals'_mean_Bader_charges_e": {"H": -0.4, "O": -1.27}, "search": "PET-MAD relaxed 192 structures, and DFT tried 4. In J/m² over the chosen one they had 0.00, 0.04, 0.06, 0.12 in r²SCAN+rVV10, roughly, and 0.00, 0.02, 0.07, 0.08 on PET-MAD."}}, "r²SCAN+rVV10_structure": {"formula": "O48Hf24H2Ru42", "cell_A": [[-3.471, 6.199, 0.0], [-7.237, 0.0, 0.0], [1.154, -1.236, 30.931]], "only_these_atoms_are_printed": "those from 0.7 Å inside the outermost cations' planes to 3.7 Å outside", "atoms_x_y_z_A": "Ru -5.78 2.93 -2.95; Ru -7.82 4.68 -2.95; Ru -3.78 1.14 -2.93; Ru -6.30 0.36 -2.91; Ru -1.17 1.99 -2.89; Ru -3.25 3.81 -2.84; Ru -5.30 5.56 -2.82; O -7.81 4.45 -0.98; O -1.08 1.61 -0.85; O -5.60 1.07 -0.77; O -3.29 4.16 -0.72; O -5.46 5.30 -0.38; Hf -3.52 6.16 -0.11; Hf -5.16 3.17 -0.07; Hf -7.32 6.18 -0.02; Hf -8.90 3.21 0.19; O -3.50 1.98 0.52; O -4.99 5.48 14.15; O -8.61 3.54 14.33; Hf -6.68 4.21 14.48; Hf -3.22 4.28 14.71; Hf -1.05 1.30 14.72; Hf -4.83 1.36 14.80; O -6.48 0.14 15.37; O -2.90 1.65 15.47; O -5.03 3.38 15.52; H -7.36 5.37 15.98; H -7.38 2.58 16.02; Ru -5.83 0.45 17.51; Ru -3.05 1.44 17.55; Ru -5.12 3.25 17.59; Ru -7.18 4.99 17.60; Ru -7.75 2.34 17.62; Ru -4.55 5.85 17.63; Ru -2.54 4.09 17.64"}}, "polarised_downwards": {"outcome": "It stays polar, with 103% of the bulk's polarisation across its middle.", "between_the_outermost_cation_planes_A": 14.67, "barriers_at_the_bottom_and_top_eV": {"HSE06's edges on r²SCAN+rVV10's line-up": {"for_electrons": [2.76, 2.69], "for_holes": [3.35, 3.42]}, "r²SCAN+rVV10": {"for_electrons": [2.33, 2.27], "for_holes": [2.61, 2.68]}, "PBEsol": {"for_electrons": [2.01, 1.93], "for_holes": [2.35, 2.43]}, "LDA": {"for_electrons": [1.94, 1.86], "for_holes": [2.33, 2.42]}, "RPBE": {"for_electrons": [2.16, 2.1], "for_holes": [2.38, 2.44]}, "TASK": {"for_electrons": [2.85, 2.82], "for_holes": [2.96, 3.0]}, "PBEsol_on_a_finer_k-mesh": {"for_electrons": [2.02, 1.94], "for_holes": [2.34, 2.42]}}, "upward_field_in_the_film_MV_per_cm": {"r²SCAN+rVV10": -0.5, "PBEsol": -0.6, "LDA": -0.6, "RPBE": -0.4, "TASK": -0.2}, "r²SCAN+rVV10_in_the_middle": {"upward_polarisation_of_its_structure_at_no_field_uC_per_cm2": -33.0, "upward_displacement_field_uC_per_cm2": -33.3, "strain_across_the_film_percent": 0.1}, "r²SCAN+rVV10_cation_planes_from_the_bottom": {"height_A": [0.0, 2.92, 5.86, 8.79, 11.73, 14.67], "cations'_offset_above_their_layer's_anions_A": [-0.22, -0.17, -0.17, -0.17, -0.18, -0.17], "that_offset_in_the_bulk_A": [-0.17, -0.17, -0.17, -0.17, -0.17, -0.17], "states_at_the_Fermi_level_per_eV_and_cation": [0.12, 0.0055, 0.00029, 7.9e-05, 0.0011, 0.02], "nearest_phase_of_each_layer": ["polar downwards, but distorted", "polar downwards", "polar downwards", "polar downwards", "polar downwards", "polar downwards"], "cations'_mean_Bader_charge_e": [2.52, 2.66, 2.66, 2.66, 2.66, 2.6]}, "r²SCAN+rVV10_interfaces": {"bottom": {"outermost_cations_to_the_electrode's_first_plane_A": 2.8, "that_plane's_buckling_A": 0.16, "outermost_non-metals'_heights_beyond_those_cations_A": {"O": [-0.25, 0.63, 0.74, 0.79]}, "contacts_from_the_film_to_the_electrode": [{"pair": "O–Ru", "per_nm2": 6.7, "shortest_and_mean_A": [2.05, 2.1]}, {"pair": "Hf–Ru", "per_nm2": 31.2, "shortest_and_mean_A": [2.96, 3.35]}], "Bader_charge_of_the_electrode's_nearer_half_e_per_nm2": -0.76, "outermost_non-metals'_mean_Bader_charges_e": {"O": -1.27}, "search": "PET-MAD relaxed 192 structures, and DFT tried 4. In J/m² over the chosen one they had 0.00, 0.03, 0.13, 0.07 in r²SCAN+rVV10, roughly, and 0.00, 0.01, 0.10, 0.20 on PET-MAD."}, "top": {"outermost_cations_to_the_electrode's_first_plane_A": 3.05, "that_plane's_buckling_A": 0.15, "outermost_non-metals'_heights_beyond_those_cations_A": {"H": [1.55, 1.62], "O": [0.67, 0.82, 0.93, 1.09]}, "contacts_from_the_film_to_the_electrode": [{"pair": "H–Ru", "per_nm2": 4.5, "shortest_and_mean_A": [1.62, 1.63]}, {"pair": "O–Ru", "per_nm2": 8.9, "shortest_and_mean_A": [2.0, 2.21]}, {"pair": "Hf–Ru", "per_nm2": 26.7, "shortest_and_mean_A": [3.1, 3.49]}], "Bader_charge_of_the_electrode's_nearer_half_e_per_nm2": 2.37, "outermost_non-metals'_mean_Bader_charges_e": {"H": -0.31, "O": -1.24}, "search": "PET-MAD relaxed 192 structures, and DFT tried 4. In J/m² over the chosen one they had 0.08, 0.00, 0.10, 0.12 in r²SCAN+rVV10, roughly, and -0.01, 0.00, 0.02, 0.03 on PET-MAD."}}, "r²SCAN+rVV10_structure": {"formula": "O48Hf24H2Ru42", "cell_A": [[-3.471, 6.199, 0.0], [-7.237, 0.0, 0.0], [3.62, -0.485, 30.961]], "only_these_atoms_are_printed": "those from 0.7 Å inside the outermost cations' planes to 3.7 Å outside", "atoms_x_y_z_A": "Ru -8.17 2.26 -2.86; Ru -6.10 0.50 -2.84; Ru -2.90 3.99 -2.82; Ru -5.51 3.09 -2.81; Ru -3.46 1.39 -2.79; Ru -7.62 4.93 -2.77; Ru -4.84 5.89 -2.71; O -5.72 2.86 -0.79; O -7.77 4.64 -0.74; O -4.20 6.13 -0.63; Hf -5.85 4.88 -0.08; Hf -9.66 4.94 -0.06; Hf -7.49 1.96 0.02; Hf -4.01 1.99 0.12; O -2.11 2.75 0.25; O -5.71 0.75 0.55; O -7.27 4.26 14.11; Hf -1.82 3.02 14.53; Hf -3.37 0.07 14.66; Hf -5.58 3.11 14.69; Hf -7.17 0.10 14.81; O -5.23 0.96 15.03; O -5.10 5.18 15.34; O -7.39 2.12 15.49; O -9.68 4.61 15.60; O -2.76 1.66 15.77; H -7.48 5.13 16.22; H -4.44 3.01 16.29; Ru -7.54 2.40 17.66; Ru -5.52 0.64 17.68; Ru -2.39 4.23 17.69; Ru -4.47 5.86 17.69; Ru -2.94 1.54 17.75; Ru -7.02 5.07 17.78; Ru -4.96 3.27 17.80"}}, "run_times": ["r²SCAN+rVV10 relaxation of the film's bulk crystal in VASP (12 atoms): 676 s on 32 vCPUs (AMD EPYC).", "r²SCAN+rVV10, PBEsol, LDA, RPBE, TASK band edges of the film's bulk crystal in VASP (12 atoms): 71 s on 32 vCPUs (AMD EPYC).", "HSE06 band edges of the film's bulk crystal in VASP (12 atoms): 1,942 s on 32 vCPUs (AMD EPYC).", "r²SCAN+rVV10 Berry phases and PBEsol optical permittivity of the film's bulk crystal in VASP (12 atoms): 841 s on 32 vCPUs (AMD EPYC).", "r²SCAN+rVV10 relaxation of an electrode's bulk crystal in VASP (2 atoms): 217 s on 16 vCPUs (AMD EPYC).", "r²SCAN+rVV10 relaxation and single points of a molecule in VASP (2 atoms): 117 s on 16 vCPUs (AMD EPYC).", "search for an interface's structure with the learned potential PET-MAD, 4 runs (78 to 80 atoms): 395 to 622 s each on 32 vCPUs (AMD EPYC, Intel Xeon).", "first relaxation of a capacitor with the learned potential PET-MAD, 15 runs (90 to 116 atoms): 12 to 22 s each on 8 vCPUs (AMD EPYC, Intel Xeon).", "r²SCAN+rVV10 relaxation of a capacitor in VASP, with steps from PET-MAD, 16 runs (90 to 116 atoms): 1,089 to 3,751 s each on 32 vCPUs (AMD EPYC, Intel Xeon).", "r²SCAN+rVV10 single point of a capacitor in VASP, with Bader charges by critic2, 3 runs (114 to 116 atoms): 776 to 981 s each on 32 vCPUs (AMD EPYC, Intel Xeon).", "PBEsol, LDA, RPBE single points of a capacitor in VASP, 3 runs (114 to 116 atoms): 890 to 1,058 s each on 32 vCPUs (AMD EPYC, Intel Xeon).", "PBEsol single point of a capacitor in VASP, 3 runs (114 to 116 atoms): 1,226 to 1,464 s each on 32 vCPUs (AMD EPYC).", "r²SCAN+rVV10 single point of a capacitor with spin in VASP, 3 runs (114 to 116 atoms): 2,605 to 2,853 s each on 32 vCPUs (AMD EPYC, Intel Xeon).", "TASK single point of a capacitor in VASP, 3 runs (114 to 116 atoms): 746 to 1,766 s each on 32 vCPUs (AMD EPYC, Intel Xeon).", "r²SCAN+rVV10 band edges and Berry phase of a crystal that repeats the film's middle in VASP, 3 runs (12 atoms): 80 to 85 s each on 32 vCPUs (AMD EPYC, Intel Xeon)."]}